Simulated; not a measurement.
{"formula": "Sc2IrIn", "space_group": "P4/mmm", "property": "electric field gradients and quadrupole couplings", "method": {"name": "r²SCAN", "program": "dft", "known_error": "These runs use's own PAW data, which differ from the ground state's."}, "notes": ["The gradients are for atoms at rest. Vzz is the tensor's principal value of largest size. A coupling is the size of eQVzz/h, for the isotope's tabulated quadrupole moment Q (Stone, IAEA, INDC(NDS)-0833, 2021).", "Spin–orbit coupling is left out, which can move the gradients at and beside Ir and In. In our tests it moved some heavy elements' by next to nothing, and Bi's in Bi₂Se₃ by over half."], "caution": "Some of these results are doubtful; see the notes after them.", "structure": {"cell": {"a": 3.142, "c": 7.928}, "sites": [["Sc", "2g", 0, 0, 0.2107], ["Ir", "1c", 0.5, 0.5, 0], ["In", "1d", 0.5, 0.5, 0.5]], "relaxed_in": "r²SCAN", "starting_structure": "a calculated one, made by putting other elements into a structure from the Materials Project or the Crystallography Open Database and relaxing it with the learned potential PET-OMat"}, "values": {"sites": {"Sc": {"Vzz_1e21_V_per_m2": 0.13, "asymmetry": 0.0, "isotope": "45Sc", "quadrupole_coupling_size_MHz": 0.708, "highest_NQR_line_MHz": 0.152}, "Ir": {"Vzz_1e21_V_per_m2": 8.05, "asymmetry": 0.0, "Vzz_axis": "along c", "isotope": "191Ir", "quadrupole_coupling_size_MHz": 159, "highest_NQR_line_MHz": 79.5}, "In": {"Vzz_1e21_V_per_m2": -7.7, "asymmetry": 0.0, "isotope": "115In", "quadrupole_coupling_size_MHz": 144, "highest_NQR_line_MHz": 24.0}}}, "ground_state": {"method": "r²SCAN", "program": "dft", "energy_above_hull_meV_per_atom": 9, "magnetic_order": "none"}, "notes_on_the_results": {"notes": ["By Löwdin's projections in the DFT code, Ir's d orbitals hold 8.09 electrons, and dxy + dx²−y² − (dxz + dyz)/2 − dz² is −0.11, with z along the axis of Vzz. These counts move charge from anions to cations, so they compare only between sites with like neighbours, and to about 0.03 electron. A positive imbalance makes Vzz more positive, but uneven p orbitals, which aren't counted, often outweigh it.", "The gradient at Ir is less sure than the known error says.", "At Sc and In, a coarser mesh of k-points may change the gradient by up to a quarter, or by 0.04 × 10²¹ V/m² where it is small."]}, "run_times": {"this_property": ["r²SCAN single point with electric field gradients (4 atoms, 12,500 k-points): 2.1 min on 4 vCPUs (Intel Xeon).", "r²SCAN single point with electric field gradients on a coarser k-mesh as a check (4 atoms, 4,732 k-points): 26 s on 4 vCPUs (Intel Xeon).", "r²SCAN single point (4 atoms, 2,700 k-points): 19 s on 4 vCPUs (AMD EPYC).", "Together these used 12 vCPU-minutes."]}}